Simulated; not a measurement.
{"formula": "RbBa2P5O15", "space_group": "Pc", "property": "the gap and the moments in a hybrid functional", "method": {"name": "a hybrid functional, starting from the crystal as relaxed in r²SCAN", "program": "dft", "settings": {"hybrid": "r2SCANh"}, "run_in": "r²SCANh", "as_run": ["The DFT code calculated the crystal as relaxed in r²SCAN, with no atom moved, in r²SCANh, which has 10% exact exchange at every range, with the rest of exchange and correlation from r²SCAN."], "in_general": "Bands and any moments are made self-consistent in the hybrid from the ground state's magnetic order, with atoms held and without spin–orbit coupling. The less a crystal screens, the more exact exchange it needs. In our tests against 125 nonmagnetic solids' measured gaps, HSE06 was mostly nearer where PBE0 gave under 5 eV, which averaged 0.5 too wide. PBE0 was nearer above. Beyond 6.5 eV both fell short. The DFT code gives the levels and the moments, and our own scripts find the band edges among them."}, "notes": ["The DFT code calculated the crystal as relaxed in r²SCAN, with no atom moved, in r²SCANh, which has 10% exact exchange at every range, with the rest of exchange and correlation from r²SCAN."], "values": {"band_gap_by_r²SCANh_in_eV": 6.89}, "structure": {"cell": {"a": 8.716, "b": 7.334, "c": 13.935, "beta": 128.48}, "sites": [["Rb", "2a", 0, 0.1412, 0.0004], ["Ba", "2a", 0.1829, 0.3402, 0.3788], ["Ba", "2a", 0.5922, 0.3707, 0.2904], ["P", "2a", 0.0921, 0.3933, 0.6082], ["P", "2a", 0.3924, 0.158, 0.985], ["P", "2a", 0.4161, 0.152, 0.7836], ["P", "2a", 0.7601, 0.3456, 0.6195], ["P", "2a", 0.8058, 0.0494, 0.1866], ["O", "2a", 0.1987, 0.455, 0.1986], ["O", "2a", 0.2353, 0.2242, 0.646], ["O", "2a", 0.2953, 0.013, 0.4789], ["O", "2a", 0.3289, 0.2117, 0.8533], ["O", "2a", 0.361, 0.3239, 0.0338], ["O", "2a", 0.4242, 0.049, 0.2773], ["O", "2a", 0.5777, 0.3591, 0.4899], ["O", "2a", 0.5896, 0.2674, 0.8291], ["O", "2a", 0.621, 0.1231, 0.0555], ["O", "2a", 0.7587, 0.1634, 0.6816], ["O", "2a", 0.8112, 0.1244, 0.2882], ["O", "2a", 0.8167, 0.4961, 0.7075], ["O", "2a", 0.9364, 0.2987, 0.616], ["O", "2a", 0.979, 0.0825, 0.1922], ["O", "2a", 0.9947, 0.435, 0.4769]], "relaxed_in": "r²SCAN", "starting_structure": "a measured one from the Crystallography Open Database"}, "notes_on_the_results": {"notes": ["Band gap (r²SCANh): 6.89 eV, indirect, from the zone-boundary point k = (0.5, 0.5, 0) to Γ. The least direct gap is 6.92 eV, at Γ. r²SCAN's own gap is 6.00 eV, and its least direct gap is 6.03 eV. Here k is in the reciprocal axes of the conventional cell."]}, "run_times": {"this_calculation": ["r²SCANh single point with band energies (46 atoms, 8 k-points, bands at 5 k-points): 4.8 min on 16 vCPUs (Intel Xeon)."]}}